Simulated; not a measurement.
{"formula": "MgCr2Te4", "space_group": "Fd-3m", "property": "electronic permittivity and Born charges", "method": {"name": "HSE06 perturbation theory, with the ions held, on the structure from r²SCAN+rVV10, in its magnetic order", "program": "dft", "known_error": "In our tests of HSE06 on 15 magnetic insulators, beside four in which it gave no value or didn't finish, the electronic permittivity was typically 6% from the measured one, and no crystal's mean error was much over 10%, except in two compounds of Eu, whose values were 20 and 51% too high."}, "notes": ["The indices and the reflectance, at normal incidence, hold well below the gap and above the vibrations, and the polarisability is by Clausius and Mossotti's relation.", "Tensors have x along a and y in the plane of a and b, and a Born tensor is that of the atom at its site's listed position, with a row for each direction of the field.", "The structure's stability wasn't tested in HSE06.", "The remaining notes are on the crystal's structure and ground state.", "Without a U, the gap in r²SCAN+rVV10 of a compound with moments on an open d shell can be several times too narrow.", "With spin–orbit coupling a gap in r²SCAN+rVV10 is usually too narrow, so it needn't be nearer the real one than the gap without.", "r²SCAN+rVV10 can choose the wrong magnetic order, or give one to a crystal that really has none."], "caution": "Some of these results are doubtful; see the notes after them.", "values": {"electronic_permittivity": 10.2, "refractive_index": 3.19, "principal_refractive_indices": [3.187, 3.187, 3.187], "birefringence": 0.0, "reflectance_below_the_gap": 0.273, "electronic_polarisability_Å3_per_formula_unit": 34.8, "electronic_permittivity_tensor": [[10.2, 0, 0], [0, 10.2, 0], [0, 0, 10.2]], "born_charges_e": [{"site": "Mg", "mean": 2.03}, {"site": "Cr", "mean": 1.43, "tensor": [[1.43, 0.71, 0.71], [0.71, 1.43, 0.71], [0.71, 0.71, 1.43]]}, {"site": "Te", "mean": -1.22, "tensor": [[-1.22, 0.02, 0.02], [0.02, -1.22, 0.02], [0.02, 0.02, -1.22]]}]}, "structure": {"origin_choice": 2, "cell": {"a": 11.572}, "sites": [["Mg", "8a", 0.125, 0.125, 0.125], ["Cr", "16d", 0.5, 0.5, 0.5], ["Te", "32e", 0.2626, 0.2626, 0.2626]], "relaxed_in": "r²SCAN+rVV10", "starting_structure": "a calculated one, made by putting other elements into a structure from the Materials Project or the Crystallography Open Database and relaxing it with the learned potential PET-OMat"}, "ground_state": {"method": "r²SCAN+rVV10", "program": "dft", "energy_above_hull_meV_per_atom": 16, "magnetic_order": "ferromagnetic"}, "notes_on_the_results": {"notes": ["The DFT code puts the error of ε∞ from its k-points at 0.13, or 1.3% of its mean, which is within the 5% that we allow.", "Where the gap without exact exchange is narrow or closed, as it is here, HSE06's electronic permittivity can be far off.", "Spin–orbit coupling more than halves the gap in r²SCAN+rVV10, so these values, which leave it out, may be far off."]}, "run_times": {"this_property": ["HSE06 single point (14 atoms, 3×3×3 k-mesh, spin-polarised): 33 s on 16 vCPUs (Intel Xeon).", "HSE06 DFPT permittivity and Born charges with their ground state (14 atoms, 3×3×3 k-mesh, 6×6×6 k-mesh for the field's response in a reduced basis, 2×2×2 k-mesh for the exact exchange in that response, spin-polarised): 38 min on 32 vCPUs (Intel Xeon).", "Together these used 21 vCPU-hours."]}}